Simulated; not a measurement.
{"formula": "YNbO4", "space_group": "I4_1/a", "property": "point defect", "of": {"defect": "Mg on Y's site"}, "method": {"name": "r²SCAN supercell at one k-point, searched from several starting structures in PBEsol, relaxed in VASP, given its energies by single points in our DFT code, corrected for its size, and set against HSE06's band edges", "program": "VASP 6.6.1 for the supercells' structures, with our DFT code for their energies, our DFT code for the band edges and the permittivity, and pydefect 0.10.1 for the correction", "known_error": "Twenty-four acceptors' levels were 0.26 eV from measured ones on average, and mostly too deep; formation energies were 0.5 eV off for Schottky and Frenkel pairs, nearly all in halides, and a like calculation of neutral oxygen vacancies was 0.8 eV off. All those tests but the oxygen vacancies' had VASP's energies for the supercells, and not our DFT code's. The cells weren't relaxed again in our DFT code, which would usually change the energies only slightly."}, "notes": ["Charges from +3 to −1 were calculated, in a supercell of 60 atoms whose images lie 9.9 Å apart. There, at one mean-value k-point, away from Γ, VASP relaxed 13 defect structures with PBEsol, and then, with r²SCAN, the best at each charge that the defect held. A relaxation stops, often at its first step in the second functional, once it is predicted to gain under 4 meV more in the first or 8 meV in the second, and that gain is counted. One that runs out of steps may have up to 50 meV left. The size correction (after Kumagai and Oba) uses a static permittivity of 14 to 21 by axis.", "This Mg has no valence electron left to give once the defect's charge is −1, so at +1 the further holes are on the host's atoms, some of which may have formed a new bond. Only the nearest neighbours are listed, so longer bonds may be left out. In such a compound of Nb, HSE06's gap may be too wide as well as too narrow, and the levels' depths err with it. The edges' error also passes into the formation energies of charged states, and of those with a shallow or localised carrier.", "The remaining notes are on the crystal's structure and ground state.", "A measured crystal that otherwise matches it is reported with a distortion to a lower symmetry, which the calculated one lacks.", "In a wide-gap oxide of Ti, V, Nb, Ta, Mo or W, the gap in r²SCAN is typically 0 to 15% below the measured edge of absorption, by our tests."], "caution": "Some of these results are doubtful; see the notes after them.", "values": {"host_band_gap_eV": 5.46, "stable_charges": [2, 1, -1], "transition_levels": [{"charges": "+2/+1", "above_valence_band_eV": null, "below_conduction_band_eV": null}, {"charges": "+1/-1", "above_valence_band_eV": 1.05, "below_conduction_band_eV": 4.41}], "formation_energy_with_fermi_level_at_valence_band_top_eV": {"+2": null, "+1": null, "-1": 3.5}, "formation_energy_with_fermi_level_in_mid_gap_eV": 0.77, "growth_for_these_energies": {"favours_the_defect": "most", "chemical_potentials_from_elements_at_0_K_eV": {"Mg": -4.93, "Y": -8.66}, "in_equilibrium_with": ["O₂ gas at 1000 K and 1 bar", "solid Mg₄Nb₂O₉ from the Materials Project", "solid MgNb₂O₆ from the Materials Project"]}, "unpaired_electrons": {"+2": null, "+1": null, "-1": 0}}, "structure": {"origin_choice": 2, "cell": {"a": 5.198, "c": 10.983}, "sites": [["Y", "4a", 0, 0.25, 0.125], ["Nb", "4b", 0, 0.25, 0.625], ["O", "16f", 0.1774, 0, 0.2853]], "relaxed_in": "r²SCAN", "starting_structure": "a calculated one from the Materials Project"}, "ground_state": {"method": "r²SCAN", "program": "our DFT code", "energy_above_hull_meV_per_atom": 0, "magnetic_order": "none"}, "notes_on_the_results": {"notes": ["Aligned by the mean electrostatic potential, HSE06's valence-band top lies 0.71 eV below r²SCAN's, and its conduction-band bottom 0.44 eV above r²SCAN's, whose gap is 4.31 eV with the supercell's settings. Unless it is said below, a deep level stays put while those edges move, so its depth changes by that edge's shift.", "The formation energies and levels are from single points in our DFT code with r²SCAN, at the same k-point, on the structures that VASP relaxed: the perfect cell's and the defect's at charges of +3, +2, +1 and −1, and also as the trapped hole distorts it. The elements' energies are our DFT code's too, as the chemical potentials are. The structures, the spins, the orbitals that decide which states count and the relaxation that follows a capture are VASP's. So are r²SCAN's own gap and band edges above.", "The level (+1/−1) takes more than one electron at once (negative U), and there the charge 0 lies 0.29 eV higher with its hole self-trapped (and its self-interaction taken out).", "At a charge of −1, it has 8 O at 2.23 to 2.46 Å, where Y had 8 O at 2.34 to 2.37 Å. At a charge of +1, it has 7 O at 2.11 to 2.56 Å, where Y had 8 O at 2.34 to 2.37 Å (of which 1 O is now 2.84 Å away), and lies 0.4 Å off the site, and one O atom has moved 1.1 Å off its site. At a charge of +2, with one unpaired electron and 80% of the atoms' spin on two O, it has 7 O at 2.03 to 2.41 Å, where Y had 8 O at 2.34 to 2.37 Å (of which 1 O is now 2.87 Å away), and lies 0.5 Å off the site, and one O atom has moved 1.2 Å off its site.", "The following capture's numbers are only for information, and aren't settled, since one of its two states is never stable. At a charge of 0 the defect can capture an electron from the conduction-band bottom, which frees 4.70 eV. The atoms then move, by 3.4 amu^½ Å in mass-weighted distance, and give 1.12 eV to phonons, so the emission peaks at 3.58 eV. Of that relaxation, 0.37 eV is the correction for the cell's size, mostly for the ions' polarisation beyond it. The motion and its forces are only those within the cell. By the forces that set off that motion, the phonons' mean energy is 63 meV, and so the Huang–Rhys factor is 18. That makes the band 0.63 eV wide at half its height in the cold, and 0.68 eV at 300 K. The two states' parabolas cross 2.9 eV up, which is the classical barrier to capture without light. Any error in HSE06's gap passes into these energies. This capture is at the level (0/−1), 0.75 eV above the valence-band top and 4.70 eV below the conduction-band bottom. That isn't among the levels above, since the state at a charge of 0 misses being stable by 0.29 eV where it comes nearest. In that state the hole traps itself. 59% of its orbital is on one O, with 15% on another O nearby. The first O's 2 bonds to Nb, of 1.89 to 2.76 Å, lengthen by 0.16 Å, its bond to Mg, of 2.23 Å, shortens by 0.04 Å, and its bond to Y, of 2.35 Å, lengthens by 0.10 Å. The O moves 0.20 Å relative to those neighbours.", "With the Fermi level at the valence-band top, the formation energy is 2.74 eV at a charge of 0. By these runs that charge is never stable.", "O₂ is taken as no richer than at 1000 K and 1 bar, and all else is at 0 K. With the Fermi level less than 1.96 eV below the conduction-band bottom its energy is below zero, so it would form until it had pushed the Fermi level back.", "Another form of this crystal is 3 meV per atom lower, so this one may be unstable to a distortion that this supercell can't hold.", "With two or more holes, this defect may have a lower structure than the search found, since two O atoms can then bond, and not every pair was tried. So the values that this is likeliest to change aren't given, and the others are for the structures that were found."]}, "run_times": {"this_property": ["Our DFT code, r²SCAN single point, 7 runs: from 5 s (12 atoms, 75 k-points) to 71 s (60 atoms, 1 k-point, spin-polarised, charged cell) on 4 vCPUs, summing to 4.1 min.", "Our DFT code, HSE06 single point with band energies (12 atoms, 32 k-points, bands at 3 k-points): 29 s on 16 vCPUs (AMD EPYC).", "Our DFT code, r²SCAN single point with band energies, 2 runs (12 atoms, 128 k-points): 8 s (bands at 4 k-points) and 14 s (bands at 15 k-points) on 4 vCPUs.", "Our DFT code, r²SCAN DFPT Γ-point phonons, permittivity and Born charges with their ground state (12 atoms, 75 k-points, further k-points of its own for the field's response): 14 s on 16 vCPUs (AMD EPYC).", "pydefect, finite-size charge corrections, 24 runs: 1 to 3 s each on 4 vCPUs (AMD EPYC), summing to 56 s.", "Its runs, timed or not, include those on the perfect crystal, and any on an element, but not those behind its hull of competing phases."]}}